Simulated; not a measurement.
{"formula": "SrLaAuSe3", "space_group": "Cmcm", "property": "Mössbauer parameters", "of": {"nucleus": "197Au"}, "method": {"name": "r²SCAN+rVV10", "program": "dft", "known_error": "Those of linear gold(I) were 11 to 38% too small, and those of square-planar gold(III) up to 1.9 mm/s off, most of all where the measured one is near zero."}, "notes": ["Spin–orbit coupling is left out, which can move the gradients at and beside Au. In our tests it moved some heavy elements' by next to nothing, and Bi's in Bi₂Se₃ by over half.", "Where the asymmetry is near 1, the signs and Vzz's axis say little.", "The remaining notes are on the crystal's structure and ground state.", "The gap in r²SCAN+rVV10 is typically 20 to 30% too narrow, by our tests."], "structure": {"cell": {"a": 4.232, "b": 13.794, "c": 11.022}, "sites": [["Sr", "4c", 0, 0.2445, 0.25], ["La", "4a", 0, 0, 0], ["Au", "4c", 0, 0.5301, 0.25], ["Se", "4c", 0, 0.9097, 0.25], ["Se", "8f", 0, 0.3521, 0.5657]], "relaxed_in": "r²SCAN+rVV10", "starting_structure": "a calculated one from the Alexandria database"}, "values": {"sites": {"Au": {"isomer_shift_mm_per_s": null, "quadrupole_splitting_mm_per_s": 1.19, "Vzz_1e21_V_per_m2": 9.75, "asymmetry": 0.97, "Vzz_axis": "along a"}}}, "ground_state": {"method": "r²SCAN+rVV10", "program": "dft", "energy_above_hull_meV_per_atom": 69, "magnetic_order": "none"}, "notes_on_the_results": {"notes": ["The parameters are for atoms at rest. Velocities are for the γ ray of 77.3 keV. The splitting has the sign of eQVzz, for the ground level's tabulated quadrupole moment Q of +547 mb (Stone, IAEA, INDC(NDS)-0833, 2021).", "At Au the isomer shift comes out as −0.86 mm/s.", "By Löwdin's projections in the DFT code, Au's d orbitals hold 9.71 electrons, and dxy + dx²−y² − (dxz + dyz)/2 − dz² is −0.02, with z along the axis of Vzz. These counts move charge from anions to cations, so they compare only between sites with like neighbours, and to about 0.03 electron. A positive imbalance makes Vzz more positive, but uneven p orbitals, which aren't counted, often outweigh it.", "The isomer shift is against a source in Pt, from the density at the nucleus by a straight line that is fitted to the measured shifts of 12 sites. It misses those by nearly a fifth of their range, so the shift isn't given as a value."]}, "run_times": {"this_property": ["r²SCAN+rVV10 single point with electric field gradients (12 atoms, 144 k-points): 47 s on 4 vCPUs (Intel Xeon).", "r²SCAN+rVV10 single point (12 atoms, 144 k-points): 28 s on 4 vCPUs (AMD EPYC).", "Together these used 5.0 vCPU-minutes."]}}